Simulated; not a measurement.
{"formula": "SrErCuS3", "space_group": "Cmcm", "property": "infrared spectrum", "method": {"name": "r²SCAN, from the harmonic vibrations at Γ and the Born charges", "program": "our DFT code", "known_error": "In our tests of r²SCAN on 200 measured infrared and Raman lines of 41 crystals, half of the frequencies were within 1.6% and nine in ten within 7%, soft ones worst, but no intensity was compared with a measurement; none of those tests used our PAW files with 4f in the core."}, "notes": ["By symmetry, the optical modes are 5Ag + 4B1g + B2g + 5B3g, seen in Raman spectra alone; 6B1u + 6B2u + 4B3u, seen in infrared spectra alone; and 2Au, seen in neither.", "Only a few kinds of bond are examined in naming a mode's motion, so it may also stretch others.", "The lines are at their harmonic, transverse frequencies. Stability away from Γ wasn't calculated. Intensities are areas, averaged over directions and for a mole of the formula as it's written. A relative one has the largest as 100, and is null where symmetry forbids the line. Brackets give the direction of the field that is absorbed. Only the main shares of the kinetic energy are given.", "The remaining notes are on the crystal's structure and ground state.", "Er is calculated as trivalent, with its 4f electrons held in the core, so their moment and levels are left out. Its PAW file is pslibrary's, regenerated with an added f projector that was set by agreement with VASP.", "r²SCAN puts Cu's and Ag's filled d levels too high, so such a compound's gap is typically 0.6 to 1.1 eV too narrow, and can close."], "structure": {"cell": {"a": 3.91, "b": 12.998, "c": 10.105}, "sites": [["Sr", "4c", 0, 0.2517, 0.25], ["Er", "4a", 0, 0, 0], ["Cu", "4c", 0, 0.5277, 0.25], ["S", "4c", 0, 0.9249, 0.25], ["S", "8f", 0, 0.3646, 0.5675]], "relaxed_in": "r²SCAN", "starting_structure": "a measured one from the Crystallography Open Database"}, "values": {"infrared_active_lines": 16, "strongest_line_cm-1": 193, "its_intensity_km_per_mol": 692, "total_intensity_km_per_mol": 1996, "highest_polar_longitudinal_frequency_cm-1": 303, "lines": [{"frequency_cm-1": 55, "symmetry": "B1u (∥ c)", "relative_intensity": 3, "raman_active": false, "kinetic_energy": "Er 43%, Sr 42%"}, {"frequency_cm-1": 66, "symmetry": "Au", "relative_intensity": null, "raman_active": false, "kinetic_energy": "Er 87%"}, {"frequency_cm-1": 74, "symmetry": "B1g", "relative_intensity": null, "raman_active": true, "kinetic_energy": "Cu 54%, Sr 35%"}, {"frequency_cm-1": 80, "symmetry": "Ag", "relative_intensity": null, "raman_active": true, "kinetic_energy": "Cu 48%, Sr 36%, S 16%"}, {"frequency_cm-1": 80, "symmetry": "B3g", "relative_intensity": null, "raman_active": true, "kinetic_energy": "Sr 85%"}, {"frequency_cm-1": 85, "symmetry": "B3u (∥ a)", "relative_intensity": 0, "raman_active": false, "kinetic_energy": "Cu 51%, Er 37%"}, {"frequency_cm-1": 102, "symmetry": "B1u (∥ c)", "relative_intensity": 8, "raman_active": false, "kinetic_energy": "Er 48%, Sr 33%"}, {"frequency_cm-1": 103, "symmetry": "B1g", "relative_intensity": null, "raman_active": true, "kinetic_energy": "Sr 60%, Cu 38%"}, {"frequency_cm-1": 104, "symmetry": "B3u (∥ a)", "relative_intensity": 0, "raman_active": false, "kinetic_energy": "Sr 64%, Cu 26%"}, {"frequency_cm-1": 107, "symmetry": "B2u (∥ b)", "relative_intensity": 2, "raman_active": false, "kinetic_energy": "Cu 62%, Er 29%"}, {"frequency_cm-1": 114, "symmetry": "B1u (∥ c)", "relative_intensity": 7, "raman_active": false, "kinetic_energy": "Cu 43%, Er 40%"}, {"frequency_cm-1": 114, "symmetry": "B3g", "relative_intensity": null, "raman_active": true, "kinetic_energy": "Cu 78%"}, {"frequency_cm-1": 127, "symmetry": "Ag", "relative_intensity": null, "raman_active": true, "kinetic_energy": "Sr 61%, Cu 34%"}, {"frequency_cm-1": 131, "symmetry": "B2u (∥ b)", "relative_intensity": 0, "raman_active": false, "kinetic_energy": "Er 93%"}, {"frequency_cm-1": 137, "symmetry": "B2u (∥ b)", "relative_intensity": 21, "raman_active": false, "kinetic_energy": "Sr 77%"}, {"frequency_cm-1": 190, "symmetry": "Au", "relative_intensity": null, "raman_active": false, "kinetic_energy": "S 87%"}, {"frequency_cm-1": 193, "symmetry": "B3u (∥ a)", "relative_intensity": 100, "raman_active": false, "kinetic_energy": "S 78%"}, {"frequency_cm-1": 202, "symmetry": "B1u (∥ c)", "relative_intensity": 71, "raman_active": false, "kinetic_energy": "S 74%"}, {"frequency_cm-1": 219, "symmetry": "B2g", "relative_intensity": null, "raman_active": true, "kinetic_energy": "S 100%"}, {"frequency_cm-1": 221, "symmetry": "B1g", "relative_intensity": null, "raman_active": true, "kinetic_energy": "S 95%"}, {"frequency_cm-1": 235, "symmetry": "B3g", "relative_intensity": null, "raman_active": true, "kinetic_energy": "S 90%"}, {"frequency_cm-1": 238, "symmetry": "B2u (∥ b)", "relative_intensity": 54, "raman_active": false, "kinetic_energy": "S 72%, Er 16%"}, {"frequency_cm-1": 238, "symmetry": "B1u (∥ c)", "relative_intensity": 11, "raman_active": false, "kinetic_energy": "S 78%"}, {"frequency_cm-1": 239, "symmetry": "Ag", "relative_intensity": null, "raman_active": true, "kinetic_energy": "S 82%, Cu 16%", "motion": "stretches Cu–S"}, {"frequency_cm-1": 244, "symmetry": "B1g", "relative_intensity": null, "raman_active": true, "kinetic_energy": "S 92%", "motion": "stretches Cu–S"}, {"frequency_cm-1": 246, "symmetry": "B3u (∥ a)", "relative_intensity": 4, "raman_active": false, "kinetic_energy": "S 92%", "motion": "stretches Cu–S"}, {"frequency_cm-1": 270, "symmetry": "Ag", "relative_intensity": null, "raman_active": true, "kinetic_energy": "S 98%"}, {"frequency_cm-1": 271, "symmetry": "B2u (∥ b)", "relative_intensity": 0, "raman_active": false, "kinetic_energy": "S 91%"}, {"frequency_cm-1": 275, "symmetry": "B1u (∥ c)", "relative_intensity": 6, "raman_active": false, "kinetic_energy": "S 90%"}, {"frequency_cm-1": 278, "symmetry": "B3g", "relative_intensity": null, "raman_active": true, "kinetic_energy": "S 89%", "motion": "stretches Cu–S"}, {"frequency_cm-1": 281, "symmetry": "B2u (∥ b)", "relative_intensity": 0, "raman_active": false, "kinetic_energy": "S 93%", "motion": "stretches Cu–S"}, {"frequency_cm-1": 302, "symmetry": "Ag", "relative_intensity": null, "raman_active": true, "kinetic_energy": "S 99%"}, {"frequency_cm-1": 309, "symmetry": "B3g", "relative_intensity": null, "raman_active": true, "kinetic_energy": "S 99%"}]}, "ground_state": {"method": "r²SCAN", "program": "our DFT code", "energy_above_hull_meV_per_atom": 0, "magnetic_order_without_4f_moments": "none"}, "notes_on_the_results": {"notes": ["The Born charges, as means over directions and each element's atoms, are 2.78 for Sr, 3.73 for Er, 0.30 for Cu and −2.27 for S. A line's dipole needn't follow from the mean Born charges, since their principal values run from 2.29 to 4.56 for Er and from −2.94 to −1.77 for S."]}, "run_times": {"this_property": ["Our DFT code, r²SCAN DFPT Γ-point phonons, permittivity and Born charges with their ground state (12 atoms, 81 k-points, 160-point k-mesh for the field's response in a reduced basis, 336-point k-mesh for the sum of the electric susceptibility): 8.8 min on 16 vCPUs (Intel Xeon)."]}}